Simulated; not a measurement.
{"formula": "YV0.5As0.5O4", "space_group": "I4_1/amd", "property": "random alloy", "of": {"alloy": "YV1-xAsxO4", "x": 0.5}, "method": {"name": "r²SCAN on a special quasirandom cell of 96 atoms, at 0 K and without the entropy of mixing; the gap is HSE06's without spin–orbit coupling, self-consistent on one k-point, plus what a dense mesh adds in the end members, and with degenerate band edges averaged", "program": "The DFT code, and icet 4.0 for the arrangement", "known_error": "In our tests on 35 oxides of early transition metals to which it gave over 4 eV, HSE06's gap was always wider than the measured one, mostly an edge of absorption, by 1.0 eV on average; in 15 alloys, mostly of tetrahedral semiconductors, its bowing was 0.2 eV off on average."}, "notes": ["A point with no name holds a band edge of an end member, and in the alloy may lie on a valley's slope.", "In our tests two codes' mixing energies differed by up to 1.3 meV per atom, which here would be 0.03 eV in the interaction parameter.", "The distances are means over each shared site's 4 nearest atoms.", "Coordinates of k are in the reciprocal axes of the conventional cell."], "caution": "Some of these results are doubtful; see the notes after them.", "values": {"band_gap_eV": 4.99, "band_gap_with_spin_orbit_eV": 4.99, "gap_type": null, "valence_top_at": "Γ", "conduction_bottom_at": "Γ", "gaps_to_the_conduction_edge_at_other_points_eV": {"near k = (0, 0, 0.19)": 5.05}, "bowing_at_this_x_eV": 1.24, "end_members_gaps_in_this_structure_eV": {"YVO4": 4.49, "YAsO4": 6.11}, "mixing_energy_meV_per_atom": -0.7, "interaction_parameter_eV_per_shared_site": -0.016, "formation_energy_eV_per_atom": -2.958, "density_g_per_cm3": 4.52, "volume_Å3_per_atom": 13.21, "volume_above_vegards_law_percent": 0.0, "mean_nearest_neighbour_distances_Å": {"V–O": 1.71, "As–O": 1.69}}, "structure": {"origin_choice": 2, "cell": {"a": 7.097, "c": 6.292}, "sites": [["Y", "4a", 0, 0.75, 0.125], [{"V": 0.5, "As": 0.5}, "4b", 0, 0.25, 0.375], ["O", "16h", 0, 0.0673, 0.201]], "relaxed_in": "r²SCAN", "starting_structure": "one between the relaxed YVO4 and YAsO4, both begun in the structure of YVO4, which is a measured one from the Crystallography Open Database"}, "ground_state": {"method": "r²SCAN", "program": "dft", "energy_above_hull_meV_per_atom": 0}, "notes_on_the_results": {"notes": ["The direct and indirect gaps are too close to tell which is the smaller.", "The structure is the supercell's average, in YVO4's symmetry, and the atoms lie up to 0.04 Å from its sites. A learned potential took the relaxation's first steps, and DFT finished it.", "The formation energy is relative to hcp Y (ferromagnetic in r²SCAN, unlike the real metal; the moments lower that metal by about 40 meV per Y atom), black As (not its usual form), bcc V and O₂ molecules."]}, "run_times": {"this_property": ["r²SCAN single point, 3 runs (12 atoms): from 4 s (4×4×4 k-mesh, spin-polarised) to 7 s (4×4×4 k-mesh) on 4 vCPUs, summing to 17 s.", "r²SCAN relaxation (12 atoms, 4×4×4 k-mesh, 6 steps): 7 s on 4 vCPUs (Intel Xeon 6975P-C).", "r²SCAN single point with band energies, 3 runs (12 atoms, 4×4×4 k-mesh): from 3 s (bands at 9 k-points) to 11 s (bands at 10 k-points) on 4 vCPUs, summing to 21 s.", "The learned potential PET-MAD, first guess at the structure, which DFT may not use (12 atoms): 12 s on 4 vCPUs (AMD EPYC).", "r²SCAN single point, 4 runs (12 atoms): from 8 s (4×4×4 k-mesh) to 12 s (256 k-points) on 4 vCPUs (Intel Xeon), summing to 40 s.", "r²SCAN relaxation, 2 runs (12 atoms): 11 s (4×4×4 k-mesh, 4 steps) and 11 s (45 k-points, 7 steps) on 4 vCPUs (Intel Xeon).", "r²SCAN relaxation (96 atoms, 2×2×2 k-mesh, 4 steps): 77 s on 16 vCPUs (Intel Xeon).", "r²SCAN single point with band energies, 5 runs (12 atoms): from 4 s (2×2×2 k-mesh, bands at 4 k-points) to 10 s (4×4×4 k-mesh, bands at 60 k-points) on 4 vCPUs (Intel Xeon), summing to 34 s.", "r²SCAN single point with band energies (96 atoms, 1 k-point, bands at 14 k-points): 76 s on 16 vCPUs (Intel Xeon).", "The learned potential PET-MAD, relaxations of the shaken end members, with the choice of their supercell (96 atoms): 66 s on 4 vCPUs (AMD EPYC).", "HSE06 single point with band energies, 4 runs (12 atoms, bands at 4 k-points): from 8 s (32 k-points) to 38 s (2×2×2 k-mesh) on 16 vCPUs (Intel Xeon), summing to 80 s.", "icet and the learned potential PET-MAD, search for a special quasirandom structure, and its relaxation to start DFT from (96 atoms): 42 s on 4 vCPUs (AMD EPYC).", "r²SCAN+SOC single point with band energies, 2 runs (12 atoms, 2×2×2 k-mesh, bands at 4 k-points): 9 s each on 4 vCPUs (Intel Xeon).", "HSE06 single point with unfolded bands (96 atoms, 1 k-point, bands at 4 k-points): 18 min on 16 vCPUs (Intel Xeon).", "Together these used 6.2 vCPU-hours.", "Its runs, timed or not, include those on its pure end members."]}}